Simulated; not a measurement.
{"formula": "RhIrPt2", "space_group": "R3m", "property": "plasma frequency and Fermi velocity", "method": {"name": "r²SCAN", "program": "The DFT code and BoltzTraP2 26.3.1", "known_error": "In our tests on 28 metals, its plasma frequencies missed the measured ones by 13% in the median and were mostly too high, most of all in the magnets Fe and FeSn, at 1.7 and 2.6 times the measured."}, "notes": ["BoltzTraP2 interpolated the bands from 338 irreducible k-points. The sums over the Fermi surface are at 300 K, without spin–orbit coupling. The plasma frequency is Drude's, unscreened. All electrons are taken to have one mean free path λ, which isn't calculated. Correlations that make electrons heavier are left out."], "values": {"plasma_frequency_eV": 7.41, "rms_fermi_velocity_1e5_m_per_s": 4.68, "resistivity_times_mean_free_path_1e-16_ohm_m2": 4.57, "lowest_plasma_frequency_eV": 6.29, "highest_plasma_frequency_eV": 7.91, "resistivity_times_mean_free_path_along_best_axis_1e-16_ohm_m2": 4.06, "resistivity_times_mean_free_path_along_worst_axis_1e-16_ohm_m2": 6.14}, "structure": {"cell": {"a": 2.744, "c": 26.952}, "sites": [["Rh", "3a", 0, 0, 0], ["Ir", "3a", 0, 0, 0.255], ["Pt", "3a", 0, 0, 0.5044], ["Pt", "3a", 0, 0, 0.7504]], "relaxed_in": "r²SCAN", "starting_structure": "a calculated one from the Alexandria database"}, "ground_state": {"method": "r²SCAN", "program": "dft", "energy_above_hull_meV_per_atom": 27, "magnetic_order": "none"}, "notes_on_the_results": {"notes": ["The plasma frequency is 7.91 eV in the ab plane and 6.29 along c, with a root mean square of 7.41. On their own k-mesh, these sums have 1.40 states per eV and atom at the Fermi level.", "The resistivity times λ is 4.06 × 10⁻¹⁶ Ω m² in the ab plane and 6.14 along c, with a harmonic mean of 4.57."]}, "run_times": {"this_property": ["r²SCAN single point with band energies, 3 runs (4 atoms, 784 k-points): from 16 s (bands at 160 k-points) to 20 s (bands at 338 k-points) on 4 vCPUs (AMD EPYC), summing to 55 s.", "BoltzTraP2, band interpolation and Boltzmann transport, 2 runs (4 atoms, 11 bands): 22 s (160 irreducible k-points) and 23 s (338 irreducible k-points) on 4 vCPUs (Intel Xeon).", "Together these used 6.7 vCPU-minutes."]}}